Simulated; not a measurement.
{"material": "VAu₂ on ZnO(10-10)", "family": "contacts to zinc oxide and gallium oxide", "design": {"semiconductor": "ZnO", "face": "(10-10)", "contact": "VAu2"}, "name": "VAu₂ on ZnO(10-10)", "semiconductor": "ZnO", "semiconductor_face": "(10-10)", "contact": "VAu2", "contact_structure": "relaxed from COD 1510476", "contact_space_group": "Cmcm", "spin": "none, so any magnetic order is left out", "terminating_element": null, "segregated_element": null, "method": "Periodic cells of alternating semiconductor and contact, each with two interfaces and its own orientation of the contact, which takes the strain. The learned potential PET-MAD chose each cell's endings and arrangement. Our DFT code then relaxed all but the semiconductor's middle in r²SCAN (PAW, 480 eV). A barrier joins r²SCAN's Fermi level to the bulk's HSE06 band edges through the electrostatic potential in that middle, with spin–orbit coupling in the valence edge. It and the interface energy are means of the cell's two interfaces. The interface energy is against the bulk semiconductor and the strained contact, whose strain energy is the learned potential's, at the chemical potentials given, which are in the middle of any range that is left free, and against the pure element for any added atoms. That with no reservoir has each cell at the potentials that favour it least, of those that the two crystals allow. A relaxation has settled once its forces are under 0.12 eV/Å and the next step promises under 0.03 eV, or once they are under 0.35 eV/Å and two steps have gained under 0.03 eV.", "check_against_measurements": {"summary": "This method failed its comparison with measurements on such contacts. Against published electron barriers of 28 contacts on ZnO and β-Ga₂O₃, it was 0.57 eV off (root mean square), and 0.28 eV too low on average. The difference between two contacts was 0.75 eV off, which is worse than the 0.25 eV of predicting none, as it makes barriers vary with the metal far more than measured ones do. Compounds and interface energies are unchecked. That comparison came before the search was made to favour stoichiometric faces, and a rerun of most of its cases was still worse than predicting none. The calculated gaps of ZnO and β-Ga₂O₃ are only 2.50 and 4.19 eV, against a measured 3.35 (as quoted in Allen's thesis, University of Canterbury, 2008) and 4.88 (as quoted by Mock et al., Physical Review B 96, 245205, 2017), so hole barriers are probably too low. So these values are this method's, and aren't known to be a real contact's.", "properties": {}}, "notes": ["every interface is clean and at 0 K; the search lets the outer 3 to 4 Å of each crystal mix, which for a reactive metal can take up most or all of the contact, as that may be only 11 Å thick", "the search is short and can miss the lowest arrangement, and the barriers have no image lowering or band bending", "the k-mesh is shifted to leave out the zone's centre, so states at a band's very edge aren't sampled; a negative barrier means that the Fermi level lies in the band, and its size is rough", "VASP supplied the band edges' small steps from the k-mesh to the true extrema, and the spin–orbit shift", "in choosing the cells, any more or less O than a stoichiometric face has was priced at whichever end of the semiconductor's range of chemical potentials favours it least"], "caution": "Some of these results are doubtful; see the notes after them.", "electron_barrier_eV": -0.14, "hole_barrier_eV": 2.64, "hse06_band_gap_eV": 2.5, "interface_energy_J_per_m2": 0.48, "interface_energy_with_no_reservoir_J_per_m2": 0.54, "values_are": "means over the cells", "cells_without_a_result": 1, "barrier_standard_error_eV": 0.16, "barrier_standard_error_is": "from the 0.27 eV by which such a contact's cells usually scatter", "chemical_potentials_against_the_elements_eV": {"Zn": -1.64, "O": -1.64, "V": 0.02, "Au": 0.02}, "cells": [{"contact_face": "(100)", "contact_strains_percent": [4.3, -4.6], "area_angstrom2": 67.7, "formula": "Au36O67V22Zn66", "electron_barrier_eV": -0.13, "hole_barrier_eV": 2.63, "interface_energy_J_per_m2": 0.24, "rough_electron_barriers_at_the_semiconductors_upper_and_lower_faces_from_the_field_in_its_middle_eV": [-0.23, -0.02], "k_mesh": [4, 4, 1], "largest_force_eV_per_angstrom": 0.073, "relaxation_settled": true, "thickest_mixed_layer_angstrom": 0.7, "contact_atoms": 58, "contact_atoms_over_3.6_angstrom_from_the_semiconductors": 37, "structure_from_the_learned_potential": {"lattice_angstrom": [[-6.478, 0.0, 0.0], [-3.239, -10.451, 0.0], [-1.476, -5.251, 37.845]], "species": ["Au", "Au", "Au", "Au", "Au", "Au", "Au", "Au", "Au", "Au", "Au", "Au", "V", "V", "V", "V", "Zn", "Zn", "Zn", "O", "Zn", "O", "O", "O", "O", "O", "Zn", "O", "Zn", "O", "Zn", "Zn", "Zn", "Zn", "O", "O", "Zn", "O", "O", "Zn", "O", "O", "O", "Zn", "Zn", "O", "Zn", "Zn", "O", "O", "O", "O", "Zn", "Zn", "Zn", "Zn", "Zn", "O", "Zn", "O", "Zn", "O", "Zn", "O", "Zn", "O", "Zn", "O", "Zn", "O", "Zn", "O", "Zn", "O", "Zn", "O", "Zn", "O", "Zn", "O", "Zn", "O", "Zn", "O", "Zn", "O", "Zn", "O", "Zn", "O", "Zn", "O", "Zn", "O", "Zn", "O", "Zn", "O", "Zn", "O", "Zn", "O", "Zn", "O", "Zn", "O", "Zn", "O", "Zn", "O", "Zn", "O", "Zn", "O", "Zn", "O", "Zn", "O", "Zn", "O", "Zn", "Zn", "Zn", "O", "O", "Zn", "O", "O", "Zn", "Zn", "O", "O", "O", "Zn", "O", "Zn", "O", "O", "Zn", "Zn", "Zn", "O", "Zn", "O", "O", "O", "V", "O", "V", "Zn", "Zn", "V", "V", "V", "V", "Au", "Au", "Au", "Au", "Au", "Au", "Au", "Au", "Au", "Au", "Au", "Au", "V", "V", "V", "V", "V", "V", "Au", "Au", "Au", "Au", "Au", "Au", "Au", "Au", "Au", "Au", "Au", "Au", "V", "V", "V", "V", "V", "V"], "cartesian_positions_angstrom": [[-5.134, -7.673, -16.376], [-5.188, -0.702, -16.268], [-1.806, -4.119, -16.27], [-8.066, -6.931, -16.228], [-4.993, -3.533, -16.21], [-1.575, -0.057, -16.175], [-3.722, -5.636, -14.85], [-7.042, -9.273, -14.77], [-7.035, -2.274, -14.526], [-3.467, -1.918, -14.274], [-3.352, -8.291, -14.238], [-6.271, -6.781, -13.93], [-7.887, -4.763, -13.706], [-5.604, -4.297, -13.639], [-5.774, -0.188, -13.58], [-1.705, 0.078, -13.47], [-8.096, -7.759, -12.403], [-1.764, -2.414, -12.195], [-4.808, -7.845, -12.164], [-1.86, -4.459, -12.064], [-4.529, -2.234, -12.018], [-5.219, -4.162, -11.968], [-5.357, -0.1, -11.952], [-5.22, -9.853, -11.861], [-8.108, -7.308, -10.484], [-4.855, -7.193, -10.359], [-4.891, -5.207, -10.292], [-1.591, -2.042, -10.294], [-8.113, -5.312, -10.293], [-4.774, -2.033, -10.122], [-1.646, -0.091, -10.056], [-4.897, -0.064, -10.021], [-6.492, -7.849, -9.405], [-3.234, -7.84, -9.387], [-3.249, -4.686, -9.366], [-6.528, -4.677, -9.35], [-6.454, -2.704, -9.336], [-3.287, -9.812, -9.254], [-6.515, -9.82, -9.256], [-3.155, -2.721, -9.251], [-6.486, -7.241, -7.543], [-3.235, -7.236, -7.531], [-6.475, -2.014, -7.493], [-6.489, -5.264, -7.448], [-3.247, -5.262, -7.449], [-3.212, -2.007, -7.444], [-6.494, -0.035, -7.374], [-3.249, -0.028, -7.373], [-4.867, -4.617, -6.555], [-1.628, -4.621, -6.545], [-8.111, -9.83, -6.513], [-4.869, -9.821, -6.51], [-4.863, -7.841, -6.558], [-8.098, -7.85, -6.549], [-4.856, -2.636, -6.529], [-1.595, -2.645, -6.504], [-1.62, -5.23, -4.649], [-8.096, -7.21, -4.698], [-4.859, -5.225, -4.655], [-4.858, -7.206, -4.702], [-8.098, -10.455, -4.632], [-4.858, -1.983, -4.685], [-4.859, -10.45, -4.633], [-1.616, -1.977, -4.673], [-3.239, -7.831, -3.74], [-3.239, -9.811, -3.74], [-6.478, -7.831, -3.74], [-6.478, -9.811, -3.74], [-6.478, -2.605, -3.74], [-6.478, -4.585, -3.74], [-3.239, -2.605, -3.74], [-3.239, -4.585, -3.74], [-6.478, -5.218, -1.87], [-6.478, -7.198, -1.87], [-3.239, -5.218, -1.87], [-3.239, -7.198, -1.87], [-6.478, -10.444, -1.87], [-3.239, -1.973, -1.87], [-3.239, -10.444, -1.87], [-6.478, -1.973, -1.87], [-8.097, -7.831, -0.935], [-8.097, -9.811, -0.935], [-4.858, -7.831, -0.935], [-4.858, -9.811, -0.935], [-4.858, -2.605, -0.935], [-4.858, -4.585, -0.935], [-1.619, -2.605, -0.935], [-1.619, -4.585, -0.935], [-4.858, -5.218, 0.935], [-4.858, -7.198, 0.935], [-1.619, -5.218, 0.935], [-8.097, -7.198, 0.935], [-4.858, -10.444, 0.935], [-1.619, -1.973, 0.935], [-8.097, -10.444, 0.935], [-4.858, -1.973, 0.935], [-6.478, -7.831, 1.87], [-6.478, -9.811, 1.87], [-3.239, -7.831, 1.87], [-3.239, -9.811, 1.87], [-3.239, -2.605, 1.87], [-3.239, -4.585, 1.87], [-6.478, -2.605, 1.87], [-6.478, -4.585, 1.87], [-3.239, -5.218, 3.74], [-3.239, -7.198, 3.74], [-6.478, -5.218, 3.74], [-6.478, -7.198, 3.74], [-3.239, -10.444, 3.74], [-6.478, -1.973, 3.74], [-6.478, -10.444, 3.74], [-3.239, -1.973, 3.74], [-4.858, -7.833, 4.671], [-4.858, -9.813, 4.686], [-8.095, -7.857, 4.667], [-8.101, -9.835, 4.73], [-1.614, -2.611, 4.609], [-1.62, -4.587, 4.668], [-4.862, -2.604, 4.611], [-4.859, -4.584, 4.675], [-8.091, -5.303, 6.479], [-4.874, -5.294, 6.492], [-4.849, -10.418, 6.536], [-4.867, -1.952, 6.489], [-1.595, -1.961, 6.495], [-8.124, -10.411, 6.627], [-8.078, -7.262, 6.578], [-4.844, -7.253, 6.584], [-3.24, -2.721, 7.179], [-6.461, -2.68, 7.307], [-3.238, -4.661, 7.404], [-6.491, -4.638, 7.429], [-6.463, -9.787, 7.516], [-3.22, -7.842, 7.541], [-3.282, -9.823, 7.595], [-6.463, -7.8, 7.569], [-3.228, -2.137, 9.085], [-6.405, -2.149, 9.257], [-3.22, -5.231, 9.267], [-6.505, -5.178, 9.305], [-6.161, -10.31, 9.33], [-3.15, -7.177, 9.42], [-3.6, -10.302, 9.492], [-6.405, -7.128, 9.468], [-4.894, -0.173, 9.901], [-4.864, -4.262, 9.962], [-1.638, -2.259, 9.983], [-1.64, -4.216, 10.035], [-4.747, -2.213, 10.188], [-4.756, -7.66, 10.588], [-8.0, -7.437, 10.714], [-4.496, -0.131, 11.636], [-2.058, -0.572, 11.727], [-4.629, -4.162, 11.75], [-2.105, -3.796, 11.816], [-3.123, -6.184, 12.408], [-6.437, -2.136, 12.42], [-3.419, -9.15, 12.408], [-6.325, -8.578, 12.531], [-6.745, -5.643, 12.757], [-3.679, -2.136, 13.146], [-1.591, -0.589, 14.37], [-8.102, -10.398, 14.419], [-1.538, -3.57, 14.443], [-4.803, -7.052, 14.432], [-8.243, -7.605, 14.428], [-4.958, -4.222, 14.485], [-3.733, -2.17, 15.846], [-3.722, -9.114, 15.842], [-6.97, -5.694, 15.825], [-5.999, -8.969, 15.83], [-2.75, -5.494, 15.893], [-5.946, -1.992, 15.838], [-1.776, -0.625, 17.183], [-8.277, -7.603, 17.252], [-5.039, -4.113, 17.26], [-4.673, -0.053, 17.248], [-4.679, -7.036, 17.255], [-1.41, -3.572, 17.248], [-3.451, -9.331, 18.789], [-6.675, -5.856, 18.783], [-3.405, -2.348, 18.723], [-6.282, -8.767, 18.813], [-3.063, -5.282, 18.834], [-6.302, -1.809, 18.794], [-2.111, -0.44, 20.188], [-8.592, -7.426, 20.181], [-5.371, -3.958, 20.195], [-4.371, -7.201, 20.225], [-1.103, -3.719, 20.213], [-4.376, -0.262, 20.126]]}, "structure_relaxed_in_r2scan": {"lattice_angstrom": [[-6.478, 0.0, 0.0], [-3.239, -10.451, 0.0], [-1.499, -5.226, 37.634]], "species": ["Au", "Au", "Au", "Au", "Au", "Au", "Au", "Au", "Au", "Au", "Au", "Au", "V", "V", "V", "V", "Zn", "Zn", "Zn", "O", "Zn", "O", "O", "O", "O", "O", "Zn", "O", "Zn", "O", "Zn", "Zn", "Zn", "Zn", "O", "O", "Zn", "O", "O", "Zn", "O", "O", "O", "Zn", "Zn", "O", "Zn", "Zn", "O", "O", "O", "O", "Zn", "Zn", "Zn", "Zn", "Zn", "O", "Zn", "O", "Zn", "O", "Zn", "O", "Zn", "O", "Zn", "O", "Zn", "O", "Zn", "O", "Zn", "O", "Zn", "O", "Zn", "O", "Zn", "O", "Zn", "O", "Zn", "O", "Zn", "O", "Zn", "O", "Zn", "O", "Zn", "O", "Zn", "O", "Zn", "O", "Zn", "O", "Zn", "O", "Zn", "O", "Zn", "O", "Zn", "O", "Zn", "O", "Zn", "O", "Zn", "O", "Zn", "O", "Zn", "O", "Zn", "O", "Zn", "O", "Zn", "Zn", "Zn", "O", "O", "Zn", "O", "O", "Zn", "Zn", "O", "O", "O", "Zn", "O", "Zn", "O", "O", "Zn", "Zn", "Zn", "O", "Zn", "O", "O", "O", "V", "O", "V", "Zn", "Zn", "V", "V", "V", "V", "Au", "Au", "Au", "Au", "Au", "Au", "Au", "Au", "Au", "Au", "Au", "Au", "V", "V", "V", "V", "V", "V", "Au", "Au", "Au", "Au", "Au", "Au", "Au", "Au", "Au", "Au", "Au", "Au", "V", "V", "V", "V", "V", "V"], "cartesian_positions_angstrom": [[-5.097, -7.574, -16.356], [-5.201, -0.56, -16.254], [-1.777, -3.954, -16.242], [-8.098, -6.802, -16.231], [-5.042, -3.4, -16.195], [-1.655, -0.022, -16.182], [-3.731, -5.465, -14.917], [-7.019, -9.118, -14.854], [-6.976, -2.136, -14.429], [-3.468, -1.695, -14.287], [-3.316, -8.09, -14.228], [-6.268, -6.687, -13.889], [-7.917, -4.709, -13.705], [-5.562, -4.246, -13.627], [-5.67, 0.037, -13.548], [-1.65, 0.283, -13.518], [-8.056, -7.725, -12.394], [-1.873, -2.319, -12.261], [-4.753, -7.719, -12.169], [-1.899, -4.378, -12.071], [-4.584, -2.139, -12.071], [-5.178, -4.092, -11.954], [-5.34, 0.159, -11.908], [-5.165, -9.791, -11.879], [-8.091, -7.247, -10.454], [-4.823, -7.125, -10.335], [-4.885, -5.143, -10.319], [-1.61, -1.975, -10.327], [-8.117, -5.25, -10.335], [-4.803, -1.945, -10.148], [-1.622, -0.026, -10.092], [-4.873, 0.02, -10.021], [-6.466, -7.785, -9.416], [-3.211, -7.786, -9.382], [-3.246, -4.622, -9.361], [-6.533, -4.62, -9.358], [-6.476, -2.647, -9.387], [-3.28, -9.755, -9.229], [-6.486, -9.757, -9.246], [-3.178, -2.653, -9.306], [-6.478, -7.199, -7.527], [-3.227, -7.194, -7.506], [-6.484, -1.984, -7.504], [-6.49, -5.221, -7.477], [-3.245, -5.219, -7.473], [-3.217, -1.974, -7.459], [-6.491, -0.006, -7.388], [-3.239, 0.007, -7.395], [-4.868, -4.588, -6.552], [-1.627, -4.593, -6.541], [-8.104, -9.806, -6.508], [-4.864, -9.795, -6.5], [-4.857, -7.816, -6.564], [-8.088, -7.826, -6.556], [-4.86, -2.606, -6.554], [-1.603, -2.617, -6.527], [-1.62, -5.223, -4.666], [-8.096, -7.202, -4.685], [-4.859, -5.216, -4.673], [-4.858, -7.198, -4.688], [-8.097, -10.452, -4.646], [-4.859, -1.98, -4.683], [-4.859, -10.447, -4.644], [-1.617, -1.974, -4.67], [-3.239, -7.831, -3.74], [-3.239, -9.811, -3.74], [-6.478, -7.831, -3.74], [-6.478, -9.811, -3.74], [-6.478, -2.605, -3.74], [-6.478, -4.585, -3.74], [-3.239, -2.605, -3.74], [-3.239, -4.585, -3.74], [-6.478, -5.218, -1.87], [-6.478, -7.198, -1.87], [-3.239, -5.218, -1.87], [-3.239, -7.198, -1.87], [-6.478, -10.444, -1.87], [-3.239, -1.973, -1.87], [-3.239, -10.444, -1.87], [-6.478, -1.973, -1.87], [-8.097, -7.831, -0.935], [-8.097, -9.811, -0.935], [-4.858, -7.831, -0.935], [-4.858, -9.811, -0.935], [-4.858, -2.605, -0.935], [-4.858, -4.585, -0.935], [-1.619, -2.605, -0.935], [-1.619, -4.585, -0.935], [-4.858, -5.218, 0.935], [-4.858, -7.198, 0.935], [-1.619, -5.218, 0.935], [-8.097, -7.198, 0.935], [-4.858, -10.444, 0.935], [-1.619, -1.973, 0.935], [-8.097, -10.444, 0.935], [-4.858, -1.973, 0.935], [-6.478, -7.831, 1.87], [-6.478, -9.811, 1.87], [-3.239, -7.831, 1.87], [-3.239, -9.811, 1.87], [-3.239, -2.605, 1.87], [-3.239, -4.585, 1.87], [-6.478, -2.605, 1.87], [-6.478, -4.585, 1.87], [-3.239, -5.218, 3.74], [-3.239, -7.198, 3.74], [-6.478, -5.218, 3.74], [-6.478, -7.198, 3.74], [-3.239, -10.444, 3.74], [-6.478, -1.973, 3.74], [-6.478, -10.444, 3.74], [-3.239, -1.973, 3.74], [-4.858, -7.836, 4.68], [-4.858, -9.816, 4.677], [-8.094, -7.854, 4.676], [-8.1, -9.832, 4.712], [-1.616, -2.607, 4.632], [-1.621, -4.583, 4.665], [-4.862, -2.603, 4.63], [-4.858, -4.582, 4.667], [-8.102, -5.272, 6.507], [-4.872, -5.276, 6.51], [-4.858, -10.402, 6.554], [-4.869, -1.94, 6.488], [-1.622, -1.949, 6.496], [-8.121, -10.4, 6.631], [-8.066, -7.232, 6.554], [-4.833, -7.234, 6.563], [-3.254, -2.712, 7.24], [-6.474, -2.645, 7.332], [-3.25, -4.654, 7.437], [-6.487, -4.608, 7.412], [-6.472, -9.744, 7.504], [-3.202, -7.816, 7.538], [-3.276, -9.797, 7.564], [-6.456, -7.75, 7.578], [-3.278, -2.088, 9.106], [-6.439, -2.102, 9.229], [-3.239, -5.212, 9.343], [-6.511, -5.101, 9.328], [-6.178, -10.202, 9.352], [-3.092, -7.162, 9.391], [-3.609, -10.212, 9.51], [-6.336, -7.046, 9.431], [-4.922, -0.162, 9.918], [-4.888, -4.159, 9.985], [-1.665, -2.098, 10.002], [-1.654, -4.11, 9.96], [-4.793, -2.135, 10.205], [-4.679, -7.781, 10.537], [-7.898, -7.354, 10.714], [-4.419, 0.041, 11.622], [-1.961, -0.286, 11.664], [-4.6, -4.181, 11.77], [-2.01, -3.792, 11.751], [-3.063, -6.158, 12.357], [-6.475, -2.021, 12.477], [-3.35, -9.011, 12.539], [-6.266, -8.391, 12.533], [-6.751, -5.521, 12.779], [-3.632, -2.042, 12.968], [-1.67, -0.457, 14.308], [-8.104, -10.368, 14.338], [-1.631, -3.458, 14.378], [-4.813, -6.856, 14.422], [-8.172, -7.533, 14.417], [-4.97, -4.016, 14.404], [-3.69, -2.014, 15.744], [-3.683, -8.989, 15.709], [-6.943, -5.517, 15.757], [-6.062, -8.88, 15.682], [-2.828, -5.409, 15.731], [-6.101, -1.896, 15.726], [-1.774, -0.452, 17.094], [-8.287, -7.419, 17.159], [-5.044, -3.932, 17.134], [-4.754, 0.02, 17.11], [-4.73, -6.988, 17.17], [-1.496, -3.47, 17.135], [-3.426, -9.168, 18.643], [-6.666, -5.683, 18.624], [-3.426, -2.163, 18.572], [-6.371, -8.7, 18.663], [-3.136, -5.183, 18.672], [-6.362, -1.743, 18.652], [-2.057, -0.285, 19.988], [-8.554, -7.259, 19.987], [-5.312, -3.812, 20.002], [-4.5, -7.114, 20.022], [-1.21, -3.638, 20.094], [-4.45, -0.168, 20.045]]}}, {"contact_face": "(110)", "contact_strains_percent": [4.4, -4.2], "area_angstrom2": 67.7, "formula": "Au37O67V19Zn67", "electron_barrier_eV": -0.16, "hole_barrier_eV": 2.66, "interface_energy_J_per_m2": 0.51, "rough_electron_barriers_at_the_semiconductors_upper_and_lower_faces_from_the_field_in_its_middle_eV": [-0.3, -0.01], "k_mesh": [4, 4, 1], "largest_force_eV_per_angstrom": 0.104, "relaxation_settled": true, "thickest_mixed_layer_angstrom": 2.4, "contact_atoms": 56, "contact_atoms_over_3.6_angstrom_from_the_semiconductors": 31, "structure_from_the_learned_potential": {"lattice_angstrom": [[-6.478, 0.0, 0.0], [-3.239, -10.451, 0.0], [-3.021, -2.59, 37.84]], "species": ["V", "Au", "V", "Au", "V", "Au", "Au", "Au", "Au", "Au", "Au", "Au", "V", "Au", "Au", "Au", "V", "V", "V", "Au", "O", "O", "Zn", "Zn", "Zn", "Zn", "O", "O", "Zn", "Zn", "O", "O", "O", "O", "Zn", "Zn", "O", "O", "O", "Zn", "Zn", "O", "Zn", "Zn", "Zn", "O", "Zn", "O", "O", "O", "Zn", "Zn", "O", "O", "O", "O", "Zn", "Zn", "Zn", "Zn", "Zn", "O", "Zn", "O", "Zn", "O", "Zn", "O", "Zn", "O", "Zn", "O", "Zn", "O", "Zn", "O", "Zn", "O", "Zn", "O", "Zn", "O", "Zn", "O", "Zn", "O", "Zn", "O", "Zn", "O", "Zn", "O", "Zn", "O", "Zn", "O", "Zn", "O", "Zn", "O", "Zn", "O", "Zn", "O", "Zn", "O", "Zn", "O", "Zn", "O", "Zn", "O", "Zn", "O", "Zn", "O", "Zn", "O", "Zn", "O", "Zn", "O", "Zn", "O", "Zn", "Zn", "Zn", "O", "O", "Zn", "O", "O", "Zn", "Zn", "Zn", "Zn", "O", "O", "O", "O", "Zn", "O", "O", "O", "Zn", "O", "Zn", "Zn", "O", "V", "Zn", "O", "Zn", "O", "Au", "V", "V", "Au", "Au", "Zn", "Au", "Au", "Au", "Au", "Au", "Au", "Au", "Au", "V", "Au", "V", "V", "Au", "Au", "Au", "V", "V", "V", "Au", "Au", "Au", "Au", "Au", "Au", "V", "V", "V", "Au", "Au", "Au"], "cartesian_positions_angstrom": [[-6.05, -4.133, -17.288], [-3.168, -4.878, -17.338], [-2.788, -7.524, -16.988], [-6.55, -8.339, -16.986], [-2.772, -0.585, -16.884], [-6.315, -1.431, -17.152], [-4.946, -6.235, -15.811], [-1.708, -3.018, -15.879], [-8.085, -10.084, -15.37], [-4.514, -9.368, -15.298], [-7.658, -5.662, -15.488], [-5.206, -3.379, -14.991], [-6.776, -1.203, -14.416], [-2.976, -7.307, -14.168], [-3.198, -1.721, -14.069], [-6.484, -7.583, -13.917], [-2.802, -4.461, -13.709], [-6.444, -9.938, -12.984], [-3.24, -10.027, -12.972], [-5.198, -5.162, -12.898], [-6.511, -1.55, -12.615], [-1.865, -4.424, -12.252], [-1.795, -2.382, -12.079], [-4.55, -7.598, -12.137], [-4.827, -2.65, -12.21], [-8.207, -7.713, -12.065], [-4.924, -9.855, -12.022], [-7.975, -9.949, -12.054], [-1.649, -5.22, -10.338], [-4.89, -5.272, -10.377], [-4.851, -2.096, -10.3], [-8.072, -7.201, -10.242], [-1.661, -2.027, -10.197], [-4.823, -7.291, -10.228], [-4.835, -0.154, -10.117], [-1.616, -0.066, -10.07], [-6.505, -4.655, -9.406], [-3.276, -4.678, -9.395], [-3.201, -9.863, -9.319], [-6.48, -2.686, -9.333], [-6.455, -7.867, -9.315], [-6.49, -9.852, -9.289], [-3.206, -7.873, -9.286], [-3.275, -2.716, -9.281], [-6.488, -5.254, -7.485], [-6.478, -2.014, -7.497], [-3.25, -5.261, -7.473], [-6.472, -7.232, -7.474], [-3.251, -2.014, -7.468], [-3.227, -7.237, -7.456], [-6.468, -0.038, -7.399], [-3.24, -0.037, -7.387], [-4.87, -4.62, -6.567], [-1.628, -4.616, -6.571], [-4.851, -9.833, -6.533], [-8.096, -9.831, -6.52], [-4.856, -7.849, -6.517], [-1.619, -2.638, -6.529], [-4.871, -2.644, -6.518], [-8.083, -7.849, -6.509], [-1.62, -5.216, -4.663], [-8.095, -7.196, -4.672], [-4.859, -5.221, -4.66], [-4.858, -7.201, -4.677], [-8.098, -10.455, -4.634], [-4.86, -1.982, -4.683], [-4.858, -10.453, -4.64], [-1.619, -1.981, -4.688], [-3.239, -7.831, -3.74], [-3.239, -9.811, -3.74], [-6.478, -7.831, -3.74], [-6.478, -9.811, -3.74], [-6.478, -2.605, -3.74], [-6.478, -4.585, -3.74], [-3.239, -2.605, -3.74], [-3.239, -4.585, -3.74], [-6.478, -5.218, -1.87], [-6.478, -7.198, -1.87], [-3.239, -5.218, -1.87], [-3.239, -7.198, -1.87], [-6.478, -10.444, -1.87], [-3.239, -1.973, -1.87], [-3.239, -10.444, -1.87], [-6.478, -1.973, -1.87], [-8.097, -7.831, -0.935], [-8.097, -9.811, -0.935], [-4.858, -7.831, -0.935], [-4.858, -9.811, -0.935], [-4.858, -2.605, -0.935], [-4.858, -4.585, -0.935], [-1.619, -2.605, -0.935], [-1.619, -4.585, -0.935], [-4.858, -5.218, 0.935], [-4.858, -7.198, 0.935], [-1.619, -5.218, 0.935], [-8.097, -7.198, 0.935], [-4.858, -10.444, 0.935], [-1.619, -1.973, 0.935], [-8.097, -10.444, 0.935], [-4.858, -1.973, 0.935], [-6.478, -7.831, 1.87], [-6.478, -9.811, 1.87], [-3.239, -7.831, 1.87], [-3.239, -9.811, 1.87], [-3.239, -2.605, 1.87], [-3.239, -4.585, 1.87], [-6.478, -2.605, 1.87], [-6.478, -4.585, 1.87], [-3.239, -5.218, 3.74], [-3.239, -7.198, 3.74], [-6.478, -5.218, 3.74], [-6.478, -7.198, 3.74], [-3.239, -10.444, 3.74], [-6.478, -1.973, 3.74], [-6.478, -10.444, 3.74], [-3.239, -1.973, 3.74], [-4.856, -7.822, 4.638], [-4.857, -9.8, 4.666], [-8.099, -7.841, 4.628], [-8.098, -9.82, 4.692], [-1.619, -2.634, 4.618], [-1.621, -4.61, 4.715], [-4.858, -2.621, 4.637], [-4.857, -4.603, 4.728], [-1.609, -0.041, 6.483], [-4.865, -0.012, 6.538], [-1.635, -5.238, 6.572], [-8.107, -7.218, 6.513], [-1.614, -2.01, 6.497], [-4.853, -5.21, 6.599], [-4.856, -1.994, 6.527], [-4.844, -7.192, 6.538], [-6.465, -7.849, 7.349], [-3.249, -7.861, 7.399], [-6.482, -2.656, 7.394], [-3.228, -2.667, 7.379], [-6.442, -9.813, 7.436], [-3.273, -9.831, 7.484], [-6.49, -4.633, 7.568], [-3.236, -4.638, 7.609], [-3.178, -0.01, 9.258], [-3.174, -1.959, 9.217], [-6.495, -1.998, 9.255], [-6.652, -7.166, 9.242], [-6.501, -0.045, 9.322], [-3.032, -7.172, 9.292], [-6.67, -5.108, 9.459], [-3.056, -5.12, 9.529], [-8.074, -9.572, 9.85], [-8.065, -7.84, 9.973], [-4.784, -2.383, 10.189], [-4.886, -4.497, 10.305], [-1.612, -2.615, 10.309], [-4.874, -10.162, 10.468], [-1.544, -4.761, 11.613], [-5.141, -4.172, 12.045], [-1.534, -0.226, 12.141], [-5.594, -1.151, 12.276], [-7.904, -7.51, 12.372], [-5.303, -7.922, 12.458], [-3.12, -2.35, 12.599], [-3.635, -5.991, 13.152], [-6.91, -9.912, 13.456], [-3.244, -9.26, 13.684], [-7.091, -2.95, 13.648], [-6.306, -5.749, 13.896], [-4.504, -3.695, 14.787], [-1.735, -0.518, 15.113], [-5.278, -1.212, 15.184], [-8.305, -7.291, 15.175], [-1.983, -4.646, 15.137], [-5.322, -8.226, 15.118], [-4.241, -6.032, 16.27], [-0.831, -2.629, 16.496], [-7.4, -9.583, 16.368], [-3.761, -8.831, 16.429], [-6.934, -5.301, 16.549], [-3.75, -1.836, 16.554], [-5.887, -7.695, 17.732], [-2.673, -4.188, 17.771], [-5.873, -0.669, 17.881], [-8.546, -7.07, 17.969], [-5.281, -3.564, 18.15], [-2.108, -0.212, 18.083], [-4.265, -5.959, 19.24], [-0.962, -2.465, 19.509], [-7.468, -9.472, 19.363], [-3.773, -8.744, 19.381], [-7.041, -5.124, 19.544], [-3.834, -1.679, 19.685]]}, "structure_relaxed_in_r2scan": {"lattice_angstrom": [[-6.478, 0.0, 0.0], [-3.239, -10.451, 0.0], [-2.975, -2.532, 37.72]], "species": ["V", "Au", "V", "Au", "V", "Au", "Au", "Au", "Au", "Au", "Au", "Au", "V", "Au", "Au", "Au", "V", "V", "V", "Au", "O", "O", "Zn", "Zn", "Zn", "Zn", "O", "O", "Zn", "Zn", "O", "O", "O", "O", "Zn", "Zn", "O", "O", "O", "Zn", "Zn", "O", "Zn", "Zn", "Zn", "O", "Zn", "O", "O", "O", "Zn", "Zn", "O", "O", "O", "O", "Zn", "Zn", "Zn", "Zn", "Zn", "O", "Zn", "O", "Zn", "O", "Zn", "O", "Zn", "O", "Zn", "O", "Zn", "O", "Zn", "O", "Zn", "O", "Zn", "O", "Zn", "O", "Zn", "O", "Zn", "O", "Zn", "O", "Zn", "O", "Zn", "O", "Zn", "O", "Zn", "O", "Zn", "O", "Zn", "O", "Zn", "O", "Zn", "O", "Zn", "O", "Zn", "O", "Zn", "O", "Zn", "O", "Zn", "O", "Zn", "O", "Zn", "O", "Zn", "O", "Zn", "O", "Zn", "O", "Zn", "Zn", "Zn", "O", "O", "Zn", "O", "O", "Zn", "Zn", "Zn", "Zn", "O", "O", "O", "O", "Zn", "O", "O", "O", "Zn", "O", "Zn", "Zn", "O", "V", "Zn", "O", "Zn", "O", "Au", "V", "V", "Au", "Au", "Zn", "Au", "Au", "Au", "Au", "Au", "Au", "Au", "Au", "V", "Au", "V", "V", "Au", "Au", "Au", "V", "V", "V", "Au", "Au", "Au", "Au", "Au", "Au", "V", "V", "V", "Au", "Au", "Au"], "cartesian_positions_angstrom": [[-6.068, -4.135, -17.249], [-3.198, -4.956, -17.335], [-2.807, -7.563, -16.934], [-6.557, -8.439, -17.027], [-2.858, -0.64, -16.85], [-6.333, -1.491, -17.15], [-5.013, -6.29, -15.869], [-1.767, -3.047, -15.943], [-8.159, -10.081, -15.428], [-4.497, -9.343, -15.313], [-7.683, -5.659, -15.46], [-5.184, -3.32, -15.0], [-6.871, -1.221, -14.456], [-3.036, -7.266, -14.122], [-3.174, -1.669, -14.123], [-6.502, -7.559, -13.885], [-2.788, -4.427, -13.657], [-6.415, -9.907, -12.955], [-3.255, -10.01, -12.978], [-5.198, -5.14, -12.951], [-6.464, -1.499, -12.662], [-1.839, -4.394, -12.2], [-1.8, -2.334, -12.122], [-4.604, -7.561, -12.124], [-4.783, -2.641, -12.256], [-8.232, -7.676, -12.06], [-4.875, -9.786, -11.979], [-7.981, -9.896, -12.048], [-1.638, -5.186, -10.354], [-4.882, -5.227, -10.432], [-4.838, -2.063, -10.321], [-8.074, -7.166, -10.22], [-1.644, -1.985, -10.223], [-4.82, -7.244, -10.196], [-4.826, -0.125, -10.152], [-1.609, -0.029, -10.072], [-6.491, -4.625, -9.401], [-3.278, -4.646, -9.396], [-3.186, -9.839, -9.308], [-6.462, -2.66, -9.37], [-6.455, -7.832, -9.326], [-6.489, -9.825, -9.283], [-3.204, -7.842, -9.29], [-3.261, -2.684, -9.316], [-6.482, -5.238, -7.513], [-6.474, -2.001, -7.502], [-3.249, -5.245, -7.504], [-6.473, -7.216, -7.456], [-3.246, -1.999, -7.472], [-3.226, -7.22, -7.436], [-6.462, -0.025, -7.419], [-3.24, -0.022, -7.408], [-4.866, -4.61, -6.563], [-1.626, -4.606, -6.57], [-4.848, -9.827, -6.53], [-8.093, -9.822, -6.512], [-4.856, -7.84, -6.525], [-1.614, -2.63, -6.548], [-4.866, -2.636, -6.536], [-8.082, -7.838, -6.514], [-1.62, -5.213, -4.682], [-8.096, -7.193, -4.659], [-4.859, -5.219, -4.677], [-4.858, -7.2, -4.666], [-8.098, -10.456, -4.646], [-4.859, -1.983, -4.679], [-4.858, -10.454, -4.655], [-1.618, -1.982, -4.684], [-3.239, -7.831, -3.74], [-3.239, -9.811, -3.74], [-6.478, -7.831, -3.74], [-6.478, -9.811, -3.74], [-6.478, -2.605, -3.74], [-6.478, -4.585, -3.74], [-3.239, -2.605, -3.74], [-3.239, -4.585, -3.74], [-6.478, -5.218, -1.87], [-6.478, -7.198, -1.87], [-3.239, -5.218, -1.87], [-3.239, -7.198, -1.87], [-6.478, -10.444, -1.87], [-3.239, -1.973, -1.87], [-3.239, -10.444, -1.87], [-6.478, -1.973, -1.87], [-8.097, -7.831, -0.935], [-8.097, -9.811, -0.935], [-4.858, -7.831, -0.935], [-4.858, -9.811, -0.935], [-4.858, -2.605, -0.935], [-4.858, -4.585, -0.935], [-1.619, -2.605, -0.935], [-1.619, -4.585, -0.935], [-4.858, -5.218, 0.935], [-4.858, -7.198, 0.935], [-1.619, -5.218, 0.935], [-8.097, -7.198, 0.935], [-4.858, -10.444, 0.935], [-1.619, -1.973, 0.935], [-8.097, -10.444, 0.935], [-4.858, -1.973, 0.935], [-6.478, -7.831, 1.87], [-6.478, -9.811, 1.87], [-3.239, -7.831, 1.87], [-3.239, -9.811, 1.87], [-3.239, -2.605, 1.87], [-3.239, -4.585, 1.87], [-6.478, -2.605, 1.87], [-6.478, -4.585, 1.87], [-3.239, -5.218, 3.74], [-3.239, -7.198, 3.74], [-6.478, -5.218, 3.74], [-6.478, -7.198, 3.74], [-3.239, -10.444, 3.74], [-6.478, -1.973, 3.74], [-6.478, -10.444, 3.74], [-3.239, -1.973, 3.74], [-4.856, -7.822, 4.653], [-4.856, -9.802, 4.66], [-8.099, -7.843, 4.643], [-8.099, -9.824, 4.689], [-1.618, -2.634, 4.642], [-1.621, -4.611, 4.707], [-4.86, -2.618, 4.665], [-4.86, -4.603, 4.721], [-1.607, -0.043, 6.494], [-4.867, -0.012, 6.556], [-1.633, -5.231, 6.59], [-8.115, -7.213, 6.506], [-1.608, -2.009, 6.507], [-4.876, -5.2, 6.623], [-4.862, -1.991, 6.539], [-4.853, -7.185, 6.531], [-6.47, -7.842, 7.369], [-3.26, -7.863, 7.412], [-6.484, -2.637, 7.468], [-3.226, -2.652, 7.427], [-6.44, -9.807, 7.427], [-3.276, -9.835, 7.492], [-6.506, -4.617, 7.588], [-3.246, -4.628, 7.587], [-3.17, -0.005, 9.268], [-3.162, -1.944, 9.241], [-6.476, -1.983, 9.315], [-6.666, -7.121, 9.22], [-6.492, -0.032, 9.362], [-3.062, -7.163, 9.271], [-6.726, -5.046, 9.528], [-3.1, -5.121, 9.516], [-8.058, -9.51, 9.812], [-8.071, -7.788, 9.971], [-4.751, -2.354, 10.29], [-4.904, -4.487, 10.302], [-1.589, -2.561, 10.443], [-4.882, -10.102, 10.465], [-1.718, -4.812, 11.614], [-4.976, -4.283, 12.084], [-1.554, -0.153, 12.147], [-5.62, -1.028, 12.273], [-7.926, -7.536, 12.381], [-5.369, -7.933, 12.399], [-3.161, -2.278, 12.596], [-3.693, -6.145, 13.276], [-6.922, -9.925, 13.488], [-3.215, -9.239, 13.795], [-7.092, -2.945, 13.501], [-6.344, -5.697, 13.866], [-4.591, -3.718, 14.816], [-1.694, -0.419, 15.175], [-5.267, -1.219, 15.104], [-8.235, -7.245, 15.203], [-2.023, -4.608, 15.027], [-5.388, -8.158, 15.036], [-4.206, -6.052, 16.241], [-0.801, -2.667, 16.34], [-7.412, -9.604, 16.307], [-3.678, -8.804, 16.484], [-6.88, -5.291, 16.536], [-3.713, -1.834, 16.492], [-5.869, -7.717, 17.647], [-2.633, -4.198, 17.678], [-5.879, -0.719, 17.779], [-8.506, -7.068, 17.943], [-5.238, -3.525, 18.094], [-2.069, -0.153, 18.034], [-4.276, -5.962, 19.104], [-0.984, -2.481, 19.335], [-7.464, -9.496, 19.24], [-3.725, -8.716, 19.348], [-6.986, -5.12, 19.436], [-3.768, -1.662, 19.582]]}}, {"contact_face": "(100)", "contact_strains_percent": [7.0, -7.0], "area_angstrom2": 67.7, "formula": "Au35O60V18Zn60", "electron_barrier_eV": -0.13, "hole_barrier_eV": 2.63, "interface_energy_J_per_m2": 0.69, "rough_electron_barriers_at_the_semiconductors_upper_and_lower_faces_from_the_field_in_its_middle_eV": [0.04, -0.3], "k_mesh": [6, 2, 1], "largest_force_eV_per_angstrom": 0.116, "relaxation_settled": true, "thickest_mixed_layer_angstrom": 0.0, "contact_atoms": 53, "contact_atoms_over_3.6_angstrom_from_the_semiconductors": 36, "structure_from_the_learned_potential": {"lattice_angstrom": [[0.0, 5.226, 0.0], [-12.955, 0.0, 0.0], [-1.574, 2.515, 34.701]], "species": ["Au", "Au", "Au", "Au", "Au", "Au", "Au", "Au", "Au", "Au", "Au", "V", "V", "Zn", "O", "Zn", "Zn", "Zn", "O", "O", "O", "O", "Zn", "O", "O", "Zn", "O", "Zn", "Zn", "O", "O", "O", "Zn", "Zn", "O", "Zn", "Zn", "Zn", "O", "Zn", "O", "Zn", "O", "Zn", "O", "Zn", "O", "Zn", "O", "Zn", "O", "Zn", "O", "Zn", "O", "Zn", "O", "Zn", "O", "Zn", "O", "Zn", "O", "Zn", "O", "Zn", "O", "Zn", "O", "Zn", "O", "Zn", "O", "Zn", "O", "Zn", "O", "Zn", "O", "Zn", "O", "Zn", "O", "Zn", "O", "Zn", "O", "Zn", "O", "Zn", "O", "Zn", "O", "Zn", "O", "Zn", "O", "Zn", "O", "Zn", "O", "Zn", "Zn", "Zn", "Zn", "O", "O", "O", "O", "O", "O", "Zn", "Zn", "Zn", "O", "O", "Zn", "Zn", "Zn", "Zn", "O", "O", "Zn", "O", "O", "O", "O", "O", "O", "Zn", "Zn", "Zn", "Zn", "V", "V", "V", "V", "Au", "Au", "Au", "Au", "Au", "Au", "Au", "Au", "Au", "Au", "Au", "Au", "V", "V", "V", "V", "V", "V", "Au", "Au", "Au", "Au", "Au", "Au", "Au", "Au", "Au", "Au", "Au", "Au", "V", "V", "V", "V", "V", "V"], "cartesian_positions_angstrom": [[-9.166, 4.808, -12.99], [-11.296, 1.32, -13.003], [-4.989, 4.82, -12.963], [-2.756, 1.349, -12.94], [-7.15, 1.357, -12.916], [-0.517, 4.763, -12.928], [-0.531, 2.227, -11.538], [-2.761, 3.936, -11.487], [-5.012, 2.338, -11.482], [-11.146, 3.74, -11.429], [-8.041, 3.216, -11.103], [-8.12, 0.529, -10.329], [-1.625, 0.474, -10.152], [-9.944, 2.724, -9.446], [-9.536, 0.711, -9.352], [-12.625, 3.199, -9.372], [-3.629, 2.824, -9.352], [-6.303, 2.669, -9.347], [-6.77, 0.569, -9.285], [-0.313, 5.16, -9.23], [-2.876, 0.975, -9.102], [-9.727, 3.215, -7.544], [-9.699, 5.188, -7.492], [-6.478, 3.216, -7.495], [-3.269, 3.306, -7.487], [-6.498, 5.184, -7.409], [-12.92, 3.17, -7.445], [-3.231, 0.029, -7.38], [-0.012, 5.171, -7.256], [-11.296, 0.593, -6.556], [-4.883, 0.64, -6.558], [-8.117, 0.609, -6.536], [-1.64, 2.61, -6.575], [-8.12, 2.586, -6.564], [-1.623, 0.639, -6.462], [-4.862, 2.618, -6.516], [-11.298, 2.57, -6.517], [-4.86, 0.012, -4.646], [-4.859, 3.258, -4.681], [-1.622, -0.02, -4.6], [-1.622, 3.234, -4.702], [-11.328, -0.005, -4.635], [-11.332, 3.242, -4.686], [-8.1, -0.007, -4.645], [-8.097, 3.236, -4.71], [-6.478, 2.62, -3.74], [-6.478, 0.64, -3.74], [-3.239, 2.62, -3.74], [-3.239, 0.64, -3.74], [0.0, 2.62, -3.74], [0.0, 0.64, -3.74], [-9.716, 2.62, -3.74], [-9.716, 0.64, -3.74], [-3.239, 0.008, -1.87], [-3.239, 3.253, -1.87], [0.0, 0.008, -1.87], [0.0, 3.253, -1.87], [-9.716, 0.008, -1.87], [-9.716, 3.253, -1.87], [-6.478, 0.008, -1.87], [-6.478, 3.253, -1.87], [-4.858, 2.62, -0.935], [-4.858, 0.64, -0.935], [-1.619, 2.62, -0.935], [-1.619, 0.64, -0.935], [-11.336, 2.62, -0.935], [-11.336, 0.64, -0.935], [-8.097, 2.62, -0.935], [-8.097, 0.64, -0.935], [-1.619, 0.008, 0.935], [-1.619, 3.253, 0.935], [-11.336, 0.008, 0.935], [-11.336, 3.253, 0.935], [-8.097, 0.008, 0.935], [-8.097, 3.253, 0.935], [-4.858, 0.008, 0.935], [-4.858, 3.253, 0.935], [-3.239, 2.62, 1.87], [-3.239, 0.64, 1.87], [0.0, 2.62, 1.87], [0.0, 0.64, 1.87], [-9.716, 2.62, 1.87], [-9.716, 0.64, 1.87], [-6.478, 2.62, 1.87], [-6.478, 0.64, 1.87], [0.0, 0.008, 3.74], [0.0, 3.253, 3.74], [-9.716, 0.008, 3.74], [-9.716, 3.253, 3.74], [-6.478, 0.008, 3.74], [-6.478, 3.253, 3.74], [-3.239, 0.008, 3.74], [-3.239, 3.253, 3.74], [-1.617, 2.611, 4.654], [-1.617, 0.63, 4.678], [-11.338, 2.612, 4.654], [-11.338, 0.631, 4.677], [-8.096, 2.631, 4.662], [-8.092, 0.65, 4.67], [-4.859, 2.63, 4.662], [-4.863, 0.65, 4.671], [-11.358, 5.176, 6.502], [-1.597, 5.176, 6.503], [-4.899, 5.244, 6.51], [-8.055, 5.244, 6.509], [-4.86, 3.264, 6.555], [-8.09, 3.264, 6.556], [-11.36, 3.199, 6.556], [-1.592, 3.198, 6.556], [-9.717, 0.621, 7.394], [-3.238, 0.619, 7.397], [-9.716, 2.597, 7.435], [-3.235, 2.596, 7.437], [-12.953, 2.508, 7.487], [-6.477, 0.691, 7.518], [-12.955, 0.524, 7.522], [-6.475, 2.679, 7.502], [-9.68, 5.154, 9.168], [-3.271, 5.152, 9.171], [-12.95, 4.995, 9.328], [-9.746, 3.2, 9.329], [-3.202, 3.199, 9.33], [-6.472, 0.161, 9.395], [-6.472, 3.406, 9.383], [-12.951, 3.024, 9.421], [-8.184, 0.822, 10.193], [-1.641, 0.429, 10.2], [-4.767, 0.823, 10.198], [-11.308, 0.434, 10.2], [-8.078, 2.905, 10.391], [-1.636, 2.503, 10.398], [-4.868, 2.904, 10.396], [-11.31, 2.505, 10.4], [-2.266, 5.113, 11.879], [-10.685, 5.119, 11.881], [-8.782, 0.74, 11.958], [-4.165, 0.74, 11.966], [-8.481, 3.606, 12.839], [-4.467, 3.605, 12.848], [-12.952, 4.102, 12.95], [-2.044, 2.247, 12.949], [-10.902, 2.249, 12.957], [-6.473, 1.741, 13.018], [-6.474, 4.569, 14.584], [-12.951, 1.283, 14.603], [-2.217, 4.633, 14.607], [-10.726, 4.633, 14.609], [-8.675, 1.257, 14.662], [-4.268, 1.255, 14.666], [-10.806, 2.227, 16.038], [-2.14, 2.23, 16.041], [-6.468, 2.196, 15.995], [-8.613, 3.682, 16.039], [-12.951, 3.708, 15.959], [-4.33, 3.685, 16.035], [-10.784, 4.645, 17.383], [-2.164, 4.643, 17.382], [-6.47, 4.63, 17.386], [-8.626, 1.279, 17.42], [-12.958, 1.294, 17.394], [-4.31, 1.29, 17.428], [-8.618, 3.901, 18.982], [-12.952, 3.928, 18.916], [-4.324, 3.903, 18.982], [-10.798, 2.04, 18.946], [-2.144, 2.045, 18.99], [-6.471, 2.014, 18.96], [-10.784, 4.846, 20.317], [-2.142, 4.85, 20.32], [-6.499, 4.837, 20.414], [-8.641, 1.089, 20.354], [-12.917, 1.094, 20.394], [-4.319, 1.086, 20.353]]}, "structure_relaxed_in_r2scan": {"lattice_angstrom": [[0.0, 5.226, 0.0], [-12.955, 0.0, 0.0], [-1.584, 2.496, 34.59]], "species": ["Au", "Au", "Au", "Au", "Au", "Au", "Au", "Au", "Au", "Au", "Au", "V", "V", "Zn", "O", "Zn", "Zn", "Zn", "O", "O", "O", "O", "Zn", "O", "O", "Zn", "O", "Zn", "Zn", "O", "O", "O", "Zn", "Zn", "O", "Zn", "Zn", "Zn", "O", "Zn", "O", "Zn", "O", "Zn", "O", "Zn", "O", "Zn", "O", "Zn", "O", "Zn", "O", "Zn", "O", "Zn", "O", "Zn", "O", "Zn", "O", "Zn", "O", "Zn", "O", "Zn", "O", "Zn", "O", "Zn", "O", "Zn", "O", "Zn", "O", "Zn", "O", "Zn", "O", "Zn", "O", "Zn", "O", "Zn", "O", "Zn", "O", "Zn", "O", "Zn", "O", "Zn", "O", "Zn", "O", "Zn", "O", "Zn", "O", "Zn", "O", "Zn", "Zn", "Zn", "Zn", "O", "O", "O", "O", "O", "O", "Zn", "Zn", "Zn", "O", "O", "Zn", "Zn", "Zn", "Zn", "O", "O", "Zn", "O", "O", "O", "O", "O", "O", "Zn", "Zn", "Zn", "Zn", "V", "V", "V", "V", "Au", "Au", "Au", "Au", "Au", "Au", "Au", "Au", "Au", "Au", "Au", "Au", "V", "V", "V", "V", "V", "V", "Au", "Au", "Au", "Au", "Au", "Au", "Au", "Au", "Au", "Au", "Au", "Au", "V", "V", "V", "V", "V", "V"], "cartesian_positions_angstrom": [[-9.135, 4.827, -12.989], [-11.252, 1.355, -12.992], [-5.024, 4.871, -12.949], [-2.78, 1.355, -12.916], [-7.159, 1.424, -12.941], [-0.487, 4.833, -12.902], [-0.541, 2.278, -11.587], [-2.749, 3.96, -11.532], [-5.051, 2.435, -11.534], [-11.108, 3.724, -11.473], [-8.059, 3.232, -11.091], [-8.117, 0.573, -10.312], [-1.588, 0.498, -10.172], [-9.944, 2.754, -9.429], [-9.525, 0.722, -9.327], [-12.544, 3.212, -9.397], [-3.679, 2.803, -9.387], [-6.294, 2.689, -9.353], [-6.76, 0.555, -9.286], [-0.275, 5.178, -9.257], [-2.852, 0.98, -9.126], [-9.721, 3.229, -7.511], [-9.701, 5.196, -7.489], [-6.488, 3.224, -7.481], [-3.266, 3.312, -7.51], [-6.499, 5.19, -7.418], [-12.928, 3.176, -7.46], [-3.23, 0.034, -7.415], [-0.017, 5.175, -7.287], [-11.308, 0.601, -6.552], [-4.875, 0.647, -6.56], [-8.114, 0.615, -6.521], [-1.646, 2.613, -6.597], [-8.117, 2.59, -6.562], [-1.624, 0.642, -6.468], [-4.858, 2.631, -6.536], [-11.31, 2.581, -6.529], [-4.859, 0.013, -4.663], [-4.858, 3.258, -4.68], [-1.623, -0.02, -4.617], [-1.622, 3.234, -4.702], [-11.328, -0.004, -4.65], [-11.334, 3.244, -4.678], [-8.1, -0.01, -4.651], [-8.097, 3.237, -4.692], [-6.478, 2.62, -3.74], [-6.478, 0.64, -3.74], [-3.239, 2.62, -3.74], [-3.239, 0.64, -3.74], [0.0, 2.62, -3.74], [0.0, 0.64, -3.74], [-9.716, 2.62, -3.74], [-9.716, 0.64, -3.74], [-3.239, 0.008, -1.87], [-3.239, 3.253, -1.87], [0.0, 0.008, -1.87], [0.0, 3.253, -1.87], [-9.716, 0.008, -1.87], [-9.716, 3.253, -1.87], [-6.478, 0.008, -1.87], [-6.478, 3.253, -1.87], [-4.858, 2.62, -0.935], [-4.858, 0.64, -0.935], [-1.619, 2.62, -0.935], [-1.619, 0.64, -0.935], [-11.336, 2.62, -0.935], [-11.336, 0.64, -0.935], [-8.097, 2.62, -0.935], [-8.097, 0.64, -0.935], [-1.619, 0.008, 0.935], [-1.619, 3.253, 0.935], [-11.336, 0.008, 0.935], [-11.336, 3.253, 0.935], [-8.097, 0.008, 0.935], [-8.097, 3.253, 0.935], [-4.858, 0.008, 0.935], [-4.858, 3.253, 0.935], [-3.239, 2.62, 1.87], [-3.239, 0.64, 1.87], [0.0, 2.62, 1.87], [0.0, 0.64, 1.87], [-9.716, 2.62, 1.87], [-9.716, 0.64, 1.87], [-6.478, 2.62, 1.87], [-6.478, 0.64, 1.87], [0.0, 0.008, 3.74], [0.0, 3.253, 3.74], [-9.716, 0.008, 3.74], [-9.716, 3.253, 3.74], [-6.478, 0.008, 3.74], [-6.478, 3.253, 3.74], [-3.239, 0.008, 3.74], [-3.239, 3.253, 3.74], [-1.617, 2.611, 4.673], [-1.616, 0.63, 4.67], [-11.338, 2.611, 4.673], [-11.339, 0.63, 4.67], [-8.095, 2.631, 4.681], [-8.091, 0.65, 4.665], [-4.86, 2.631, 4.681], [-4.865, 0.65, 4.665], [-11.358, 5.176, 6.512], [-1.596, 5.176, 6.512], [-4.907, 5.247, 6.52], [-8.048, 5.247, 6.521], [-4.866, 3.266, 6.561], [-8.089, 3.266, 6.562], [-11.361, 3.197, 6.564], [-1.593, 3.197, 6.564], [-9.715, 0.628, 7.372], [-3.24, 0.628, 7.371], [-9.715, 2.601, 7.475], [-3.239, 2.6, 7.473], [-12.954, 2.507, 7.524], [-6.477, 0.695, 7.527], [-12.954, 0.524, 7.514], [-6.478, 2.682, 7.539], [-9.66, 5.168, 9.162], [-3.294, 5.168, 9.162], [-12.955, 4.999, 9.349], [-9.74, 3.214, 9.352], [-3.214, 3.214, 9.35], [-6.476, 0.177, 9.441], [-6.477, 3.416, 9.399], [-12.954, 3.022, 9.444], [-8.191, 0.826, 10.188], [-1.656, 0.441, 10.155], [-4.761, 0.824, 10.189], [-11.299, 0.442, 10.157], [-8.073, 2.896, 10.441], [-1.644, 2.474, 10.424], [-4.882, 2.892, 10.438], [-11.31, 2.477, 10.429], [-2.298, 5.11, 11.862], [-10.658, 5.114, 11.863], [-8.859, 0.736, 11.973], [-4.087, 0.736, 11.975], [-8.486, 3.598, 12.884], [-4.468, 3.595, 12.879], [-12.954, 4.127, 12.996], [-2.02, 2.257, 12.977], [-10.93, 2.254, 12.984], [-6.474, 1.736, 12.976], [-6.471, 4.617, 14.54], [-12.96, 1.251, 14.593], [-2.254, 4.632, 14.581], [-10.703, 4.638, 14.578], [-8.67, 1.303, 14.65], [-4.273, 1.309, 14.656], [-10.831, 2.214, 16.003], [-2.127, 2.215, 16.028], [-6.467, 2.222, 16.005], [-8.576, 3.745, 16.016], [-12.963, 3.735, 15.926], [-4.369, 3.75, 16.031], [-10.783, 4.655, 17.334], [-2.18, 4.661, 17.344], [-6.469, 4.692, 17.361], [-8.644, 1.31, 17.388], [-12.961, 1.289, 17.368], [-4.295, 1.312, 17.403], [-8.622, 3.921, 18.876], [-12.967, 3.948, 18.828], [-4.325, 3.917, 18.907], [-10.808, 2.084, 18.847], [-2.143, 2.074, 18.91], [-6.468, 2.046, 18.869], [-10.806, 4.86, 20.193], [-2.157, 4.865, 20.244], [-6.505, 4.821, 20.274], [-8.641, 1.14, 20.228], [-12.908, 1.176, 20.267], [-4.32, 1.13, 20.286]]}}], "notes_on_the_results": {"notes": ["in cell 1 one or more of the contact's atoms have at least four O neighbours, as in their oxide, which the mixed layer's thickness can miss; the barrier is that of this reacted interface", "at electron barriers under 0.37 eV the Fermi level is inside r²SCAN's own conduction band, whose electrons may hold the barrier up", "in 1 of its 3 cells the two crystals have mixed, so the interface isn't abrupt: the barrier there is that of the mixed layer found, and not of the contact's own crystal and face, and the interface energy includes the heat of that reaction, as far as this thin cell and short search let it go", "the search could add or remove atoms at the chemical potentials given, as if from a reservoir, and the interface energy includes what that gained; had the two crystals been their only source, with pure elements left over, the same cells would give 0.54 J/m², or less if those elements reacted in turn"]}, "run_times": ["structure search with the learned potential PET-MAD, 5 runs (121 to 202 atoms): 480 to 677 s each on 16 vCPUs (AMD EPYC).", "r²SCAN relaxation in our DFT code, 4 runs (173 to 202 atoms): 591 to 2,313 s each on 16 vCPUs (Intel Xeon).", "r²SCAN single point in our DFT code (191 atoms): 2,467 s on 16 vCPUs (Intel Xeon).", "r²SCAN single point in our DFT code, 2 runs (173 to 190 atoms): 293 to 659 s each on 16 vCPUs (Intel Xeon)."]}